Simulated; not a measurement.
{"formula": "NiRhIr2", "space_group": "I-4m2", "property": "magnetocrystalline anisotropy and orbital moments", "method": {"name": "r²SCAN with spin–orbit coupling, in the projected form, by second variation, summed by tetrahedra", "program": "dft", "known_error": "On 20 ferromagnetic metals in our tests, given their measured structures and orders, it had the measured easy direction for 16 and the anisotropy constant within a factor of two for 10, but another order can reverse its sign. r²SCAN has no unique form for spins that can tilt. On 60 random magnets with small cells, in the DFT code but with smearing, older PAW data and coarser k-meshes, the spin–orbit part in its multicollinear form, which we trust less, differed from the projected form's by a median of 21%, and had the other sign for 6. In the projected form, second variation came within 10% of self-consistent runs for 56 of the 58 of those that had both."}, "notes": ["The anisotropy field is 2K/M, the magnetic hardness is √(K/μ₀M²), and the bound on the energy product is for a coercivity as large as that field.", "With so heavy an element, second variation can be a third off a self-consistent result.", "The anisotropy is for 0 K, and includes the dipolar energy. We haven't tested the orbital moments against measurements.", "An element's sites are numbered as they come in the structure.", "The remaining notes are on the crystal's structure and ground state.", "r²SCAN can give a metal moments that are too large, or that the real one lacks, and can choose the wrong order."], "caution": "The crystal's structure or ground state is in some doubt; see the notes after the results.", "structure": {"cell": {"a": 3.753, "c": 7.534}, "sites": [["Ni", "2a", 0, 0, 0], ["Rh", "2c", 0, 0.5, 0.25], ["Ir", "2b", 0, 0, 0.5], ["Ir", "2d", 0, 0.5, 0.75]], "relaxed_in": "r²SCAN", "starting_structure": "a calculated one from the Alexandria database"}, "values": {"anisotropy_constant_MJ_per_m3": 2.14, "anisotropy_energy_meV_per_magnetic_atom": 0.71, "easy_axis": "c", "direction_is_clear_of_the_k_point_error": true, "anisotropy_field_T": 21, "magnetic_hardness_parameter": 6.25, "bound_on_the_energy_product_kJ_per_m3": 14, "spin_magnetisation_T": 0.26, "orbital_moments_μB": {"spins along c": {"Ni": 0.01, "Rh": 0.026, "Ir1": 0.031, "Ir2": 0.035}, "spins along a": {"Ni": 0.019, "Rh": 0.027, "Ir1": 0.001, "Ir2": 0.027}}}, "ground_state": {"method": "r²SCAN", "program": "dft", "energy_above_hull_meV_per_atom": 17, "magnetic_order": "ferromagnetic", "kind_of_order_is_decided_in_this_method": false}, "notes_on_the_results": {"notes": ["Spin–orbit coupling is added to the collinear state by second variation. In r²SCAN the spin moments within atomic spheres are Ni 0.72, Rh 0.19, Ir1 0.18, Ir2 0.16 μB.", "The easy axis is c. Spins at right angles to it, along a, cost 0.71 meV per magnetic atom more, so K = 2.14 MJ/m³, to within about 0.20 from the k-points and how they are summed.", "In meV per magnetic atom, the energy along a less that along c is made of +0.78 from spin–orbit coupling in second variation with smearing, −0.07 from removing the smearing and +0.00 from the dipolar fields between the atoms (without a sample's shape). Half the change in each element's spin–orbit energy is Ni −0.34, Rh +0.05, Ir +0.99. That splits what two elements cause together equally between them, and would add up to the first part if second order were exact.", "Orbital moments are means over a site's atoms, projected on orthogonalised (Löwdin) atomic orbitals, in second variation, and positive where parallel to the atom's spin.", "The dipolar part is summed over the spin density of the run without spin–orbit coupling. It leaves out each atom's field on itself, taking an atom to be all the points that lie nearest to it.", "In its projected form, r²SCAN sees the spin density only along the direction that is being tested, so a tilt of the spins away from that direction has no exchange field.", "The finest k-mesh has 23,328 points. The directions' energies are summed on it by tetrahedra, which have no smearing but converge more slowly with the k-mesh. The density, the spin and orbital moments and the elements' shares have a Gaussian smearing of 0.1 eV. The PAW data and the cutoff, of 627 eV, are the defaults of the DFT code.", "The remaining notes are on the crystal's structure and ground state.", "The magnetic order is undecided, since the lowest states are too close to rank with confidence."]}, "run_times": {"this_property": ["r²SCAN single point (4 atoms, 864 k-points, spin-polarised): 18 s on 4 vCPUs (Intel Xeon).", "NumPy and SciPy, dipolar sum over the spin density: 1 s on 4 vCPUs (Intel Xeon).", "r²SCAN single point with force-theorem magnetic anisotropy, continued from the converged state, 2 runs (4 atoms, 864 k-points, spin-polarised): 2.6 min (6,912-point k-mesh for the non-self-consistent bands) and 6.0 min (23,328-point k-mesh for the non-self-consistent bands) on 4 vCPUs (Intel Xeon).", "Together these used 36 vCPU-minutes."]}}